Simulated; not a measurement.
{"formula": "PbPtO4", "space_group": "C2/m", "property": "effective masses", "method": {"name": "r²SCAN+rVV10 without spin–orbit coupling or phonons, as the bare bands' conductivity masses, averaged over each edge's carriers at 300 K", "program": "The DFT code and BoltzTraP2 26.3.1", "known_error": "In our tests against HSE06 with spin–orbit coupling, r²SCAN's mean masses were 8% off for the electrons of 12 semiconductors and 13% off for the holes of nine, which were mostly too light."}, "notes": ["The layers lie in the bc plane.", "A carrier's mass is the harmonic mean over directions.", "The distance to the next band is the least at one k-point, among the states within 0.1 eV of the edge.", "Spin–orbit coupling on its heavy atoms can change the masses markedly.", "Coordinates of k are in the reciprocal axes of the conventional cell.", "The remaining notes are on the crystal's structure and ground state.", "In our tests on compounds of Rh, Ir, Pd, Pt or Au with oxygen or a halogen, the gap in r²SCAN+rVV10 was typically 30 to 50% narrower than HSE06's, which may itself be too wide."], "values": {"electron_mass_mₑ": 0.91, "electron_masses_by_direction_mₑ": {"at 2° from [101]": 0.6, "along b": 1.0, "at 22° from c": 1.6}, "electron_mass_within_layers_mₑ": 1.1, "electron_density_of_states_mass_mₑ": 0.93, "effective_density_of_conduction_states_at_300_K_per_cm3": 2.3e+19, "conduction_bottom_at": "Γ", "distance_to_the_next_conduction_band_eV": 1.78, "hole_mass_mₑ": 1.9, "hole_masses_by_direction_mₑ": {"at 8° from c": 1.3, "at 8° from the normal to the bc plane": 2.1, "along b": 3.4}, "hole_mass_within_layers_mₑ": 1.9, "hole_density_of_states_mass_mₑ": 3.1, "effective_density_of_valence_states_at_300_K_per_cm3": 1.4e+20, "valence_top_at": "near k = (0, 0.11, 0.5)", "distance_to_the_next_valence_band_eV": 0.35}, "structure": {"cell": {"a": 8.319, "b": 3.245, "c": 5.708, "beta": 104.84}, "sites": [["Pb", "2a", 0, 0, 0], ["Pt", "2d", 0, 0.5, 0.5], ["O", "4i", 0.1154, 0, 0.4032], ["O", "4i", 0.3745, 0, 0.1524]], "relaxed_in": "r²SCAN+rVV10", "starting_structure": "a calculated one from the Alexandria database"}, "ground_state": {"method": "r²SCAN+rVV10", "program": "dft", "energy_above_hull_meV_per_atom": 100, "magnetic_order": "none"}, "run_times": {"this_property": ["r²SCAN+rVV10 single point with band energies, 6 runs (6 atoms, 120 k-points): from 5 s (bands at 1 k-point) to 19 s (bands at 320 k-points) on 4 vCPUs (Intel Xeon), summing to 80 s.", "BoltzTraP2, band interpolation and Boltzmann transport (6 atoms, 3 bands, 728 irreducible k-points): 15 s on 4 vCPUs (AMD EPYC).", "Together these used 6.3 vCPU-minutes."]}}